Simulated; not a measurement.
{"formula": "Li2Te2O5", "space_group": "P2_1/c", "property": "band gap", "method": {"name": "HSE06, without phonons or spin–orbit coupling, but for the values that name the coupling", "program": "dft", "known_error": "In our tests on crystals other than halides to which it gave 4 to 6 eV, HSE06 missed 14 measured band gaps by 0.4 eV on average, nearly always too narrow, and 28 edges of absorption by as much, either way."}, "notes": ["The change that spin–orbit coupling makes to the gap is from HSE06 made self-consistent with it."], "values": {"band_gap_eV": 4.45, "gap_type": "direct", "valence_top_at": "Γ", "conduction_bottom_at": "Γ", "least_direct_gap_eV": 4.45, "band_gap_with_spin_orbit_eV": 4.42, "least_direct_gap_with_spin_orbit_eV": 4.42}, "structure": {"cell": {"a": 10.273, "b": 4.66, "c": 12.115, "beta": 123.03}, "sites": [["Li", "4e", 0.075, 0.2129, 0.4883], ["Li", "4e", 0.0767, 0.6952, 0.8266], ["Te", "4e", 0.3065, 0.1873, 0.8773], ["Te", "4e", 0.3065, 0.6901, 0.6526], ["O", "4e", 0.1105, 0.2261, 0.3427], ["O", "4e", 0.1125, 0.7156, 0.0069], ["O", "4e", 0.2402, 0.6745, 0.2912], ["O", "4e", 0.244, 0.1769, 0.1726], ["O", "4e", 0.3832, 0.5085, 0.5475]], "relaxed_in": "r²SCAN+rVV10", "starting_structure": "a measured one from the Crystallography Open Database"}, "ground_state": {"method": "r²SCAN+rVV10", "program": "dft", "energy_above_hull_meV_per_atom": 0, "band_gap_eV": 3.55, "band_gap_with_spin_orbit_eV": 3.53, "magnetic_order": "none"}, "run_times": {"this_property": ["HSE06 single point with band energies, 2 runs (36 atoms, 12 k-points): 21 s (bands at 1 k-point) and 26 s (bands at 6 k-points) on 16 vCPUs (AMD EPYC).", "HSE06+SOC single point with band energies (36 atoms, 12 k-points, bands at 1 k-point): 78 s on 32 vCPUs (AMD EPYC).", "Together these used 54 vCPU-minutes."]}}